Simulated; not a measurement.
{"formula": "K3La3USe8", "space_group": "R-3m", "property": "magnetic ground state among collinear orders", "method": {"name": "r²SCAN+rVV10", "program": "dft", "known_error": "On compounds of Ce, Yb and the actinides in our tests, it told rightly whether a magnet has a net moment or is an antiferromagnet in 29 of 41, and gave moments to 30 of 43 that have no magnetic order. Its competing phases and elements may have used any of our builds. Put on one zero, their energies agreed within 0.13 meV per atom in nine of ten, but about one magnetic run in fifty ended in another state."}, "notes": ["The moments are spins alone, and a site's is that within a sphere whose radius is about 0.4 of its atom's shortest bond.", "The values with spin–orbit coupling rest on a further run, with no atom moved and the spins started along c. All the others leave it out. A small change in an actinide's spin doesn't show that the coupling matters little.", "A partly filled 5f shell has several states in r²SCAN, and a calculation can end in one that is up to 0.1 eV per atom above the lowest, with another gap and another ranking of the magnetic orders.", "The moments on uranium are the spins alone, without the orbital moment, which opposes the spin and is usually as large or larger. The real moments on uranium, and their order, may be quite different, or they may vanish.", "The fillings of the 5f orbitals in these states weren't compared, so some of the difference between them may not be a coupling of the spins.", "r²SCAN puts the filled 5f levels of uranium too high and the empty ones too low, so the real gap may be much wider than r²SCAN's.", "With spin–orbit coupling a gap in r²SCAN+rVV10 is usually too narrow, so it needn't be nearer the real one than the gap without."], "caution": "Some of these results are doubtful; see the notes after them.", "structure": {"cell": {"a": 8.739, "c": 22.743}, "sites": [["K", "9d", 0.5, 0, 0.5], ["La", "9e", 0.5, 0, 0], ["U", "3a", 0, 0, 0], ["Se", "6c", 0, 0, 0.2614], ["Se", "18h", 0.1588, 0.8412, 0.0685]], "relaxed_in": "r²SCAN+rVV10", "starting_structure": "a calculated one from the Alexandria database"}, "values": {"magnetic_order": "antiferromagnetic", "kind_of_order_is_decided_in_this_method": false, "net_moment_μB_per_formula_unit": 0.0, "site_moments_μB": {"U": [2.0, -2.0]}, "with_spin_orbit": {"sizes_of_spin_moments_μB": {"U": 1.86}}, "without_it_on_the_same_k_points": {"sizes_of_spin_moments_μB": {"U": 2.0}}, "list_of_orders_from_another_structure_or_filling": [{"order": "the ground state's order (spins opposed in half of the U–U pairs at 8.73 Å and none at 9.10 Å)", "energy_meV_per_magnetic_atom": -22}, {"order": "spins opposed in none of the U–U pairs at 8.73 Å and all at 9.10 Å", "energy_meV_per_magnetic_atom": -0.6}, {"order": "parallel spins", "energy_meV_per_magnetic_atom": 0}, {"order": "spins opposed in all of the U–U pairs at 8.73 Å and none at 9.10 Å", "energy_meV_per_magnetic_atom": 0.9}]}, "ground_state": {"method": "r²SCAN+rVV10", "program": "dft", "energy_above_hull_meV_per_atom": 32}, "notes_on_the_results": {"notes": ["Its opposed spins lie so far apart that its lead over parallel ones probably comes from another filling of the orbitals, and not from their coupling, so the kind of order isn't decided.", "By their coarse meshes of k-points, the list's energies can be several meV off.", "The runs in the list of orders had another structure, spin state or filling of the orbitals than the ground state, so their energies don't measure the coupling of its spins.", "Spins are opposed in 2/3 of the U–U pairs at 8.74 Å and in 1/3 at 9.11 Å. The spins form alternating (101) layers, 7.2 Å apart. With its spins parallel, the net moment is 2.00 μB per formula unit, which counts the spin outside the spheres too.", "This is the lowest state found from 12 collinear starts. The list's distances and energies, per U, are from rougher runs with fewer k-points, on one structure close to the final one. With the two compared states relaxed and with the full k-points, this state lies 27 meV per U below parallel spins. The list leaves out further states, from +1.0 up.", "Parallel spins gain 117 meV per U on leaving the crystal's symmetry, under which the electrons share a degenerate level's orbitals equally. That comes from filling some of those orbitals rather than others, together with the distortion, and mostly from the filling if the atoms hardly move. The comparison of the orders allows for it.", "Spin–orbit coupling, which the search of orders leaves out, splits an f shell's levels by itself, so the real crystal may gain nothing by distorting.", "The ground state's band edges weren't searched for again with spin–orbit coupling, so its gap with that may be too wide."]}}